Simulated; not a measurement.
{"formula": "YTaO4", "space_group": "P2/c", "property": "formation and cohesive energy", "units": {"formation energy": "eV per atom", "cohesive energy": "eV per atom"}, "notes": ["The measured volume is a single paper's, mostly at room temperature, and other papers' can differ from it by 1 or 2%.", "These energies are for 0 K, without zero-point motion, and without spin–orbit coupling unless their method names it.", "The starting structure is a measured one from the Crystallography Open Database, with 12 atoms in the primitive cell.", "A method without structure_from relaxed the crystal itself. Its time sums all of its runs on this crystal, with any search of magnetic orders. A method with structure_from starts from that ground state, whose runs its time leaves out, and so does one with relaxed_again_from, which then relaxes the crystal by its own method. Runs on elements and free atoms, which many crystals share, are mostly left out too. Machines differ, so like runs' times can differ severalfold. K-points are counted before symmetry."], "calculated": {"the local density approximation": [{"method": "LDA", "program": "our DFT code", "notes": ["Its PAW files were made for PBE, and in tests two programs' LDA formation energies typically differed by 0.01 eV per atom, and by 0.02 in oxides."], "values": {"formation energy": -3.631}, "volume_above_measured_percent": -3.9, "vCPU_hours": 0.091, "longest_run": "Our DFT code, LDA single point (12 atoms, 280 k-points): 20 s on 4 vCPUs (Intel Xeon)"}], "GGAs": [{"method": "BLYP", "program": "our DFT code", "values": {"formation energy": -3.429}, "volume_above_measured_percent": 8.7, "vCPU_hours": 0.1, "longest_run": "Our DFT code, BLYP relaxation (12 atoms, 72 k-points, 11 steps): 27 s on 4 vCPUs (AMD EPYC)"}, {"method": "PBE", "program": "VASP 6.6.1", "values": {"formation energy": -3.261}, "volume_above_measured_percent": 3.0}, {"method": "PBE", "program": "our DFT code", "values": {"formation energy": -3.261}, "volume_above_measured_percent": 2.9, "vCPU_hours": 0.1, "longest_run": "Our DFT code, PBE relaxation (12 atoms, 72 k-points, 9 steps): 23 s on 4 vCPUs (AMD EPYC)"}, {"method": "PBEsol", "program": "our DFT code", "values": {"formation energy": -3.343}, "volume_above_measured_percent": -1.1, "vCPU_hours": 0.097, "longest_run": "Our DFT code, PBEsol relaxation (12 atoms, 72 k-points, 7 steps): 22 s on 4 vCPUs (AMD EPYC)"}, {"method": "PBEsol", "program": "VASP 6.6.1", "values": {"formation energy": -3.348}, "volume_above_measured_percent": -0.9}, {"method": "revPBE", "program": "our DFT code", "values": {"formation energy": -3.099}, "volume_above_measured_percent": 5.9, "vCPU_hours": 0.12, "longest_run": "Our DFT code, revPBE single point (12 atoms, 256 k-points): 22 s on 4 vCPUs (Intel Xeon)"}, {"method": "RPBE", "program": "our DFT code", "values": {"formation energy": -3.088}, "volume_above_measured_percent": 7.6, "vCPU_hours": 0.099, "longest_run": "Our DFT code, RPBE relaxation (12 atoms, 72 k-points, 9 steps): 26 s on 4 vCPUs (AMD EPYC)"}], "GGAs with dispersion forces": [{"method": "BEEF-vdW", "program": "VASP 6.6.1", "values": {"formation energy": -3.297}, "volume_above_measured_percent": 3.9}, {"method": "optB86b-vdW", "program": "VASP 6.6.1", "values": {"formation energy": -3.469}, "volume_above_measured_percent": 0.5}, {"method": "PBE+D3", "program": "our DFT code", "values": {"formation energy": -3.317}, "volume_above_measured_percent": 0.6, "vCPU_hours": 0.092, "longest_run": "Our DFT code, PBE+D3 single point (12 atoms, 280 k-points): 18 s on 4 vCPUs (Intel Xeon)"}, {"method": "rev-vdW-DF2", "program": "VASP 6.6.1", "values": {"formation energy": -3.457}, "volume_above_measured_percent": 0.7}, {"method": "revPBE+D3", "program": "our DFT code", "values": {"formation energy": -3.217}, "volume_above_measured_percent": 0.7, "vCPU_hours": 0.099, "longest_run": "Our DFT code, revPBE+D3 single point (12 atoms, 72 k-points, spin-polarised): 23 s on 4 vCPUs (Intel Xeon)"}, {"method": "rVV10", "program": "VASP 6.6.1", "values": {"formation energy": -3.486}, "volume_above_measured_percent": 3.4}, {"method": "vdW-DF-cx", "program": "VASP 6.6.1", "values": {"formation energy": -3.403}, "volume_above_measured_percent": -0.5}, {"method": "vdW-DF2", "program": "VASP 6.6.1", "values": {"formation energy": -3.64}, "volume_above_measured_percent": 7.9}, {"method": "vdW-DF3-opt2", "program": "VASP 6.6.1", "values": {"formation energy": -3.495}, "volume_above_measured_percent": 0.3}], "meta-GGAs": [{"method": "LAK", "program": "VASP 6.6.1", "values": {"formation energy": -3.612}, "volume_above_measured_percent": 2.8, "notes_on_the_results": {"notes": ["Its formation energy is from hcp Y (space group P6_3/mmc, ferromagnetic in LAK, unlike the real metal), bcc Ta (space group Im-3m) and O₂ molecules."]}}, {"method": "MS2", "program": "VASP 6.6.1", "values": {"formation energy": -3.343}, "volume_above_measured_percent": 0.0, "notes_on_the_results": {"notes": ["Its formation energy is from hcp Y (space group P6_3/mmc, ferromagnetic in MS2, unlike the real metal), bcc Ta (space group Im-3m) and O₂ molecules."]}}, {"method": "revTPSS", "program": "VASP 6.6.1", "notes": ["In our tests this functional took one or more elements, which it isn't run on, to energies that seem too low by over 0.1 eV per atom. A compound could do the same."], "values": {"formation energy": -3.278}, "volume_above_measured_percent": 0.8}, {"method": "r²SCAN", "program": "our DFT code", "values": {"formation energy": -3.563, "cohesive energy": 7.47}, "volume_above_measured_percent": 0.4, "vCPU_hours": 0.12, "longest_run": "Our DFT code, r²SCAN relaxation (12 atoms, 72 k-points, 6 steps): 18 s on 4 vCPUs (Intel Xeon)"}, {"method": "r²SCAN", "program": "VASP 6.6.1", "values": {"formation energy": -3.566, "cohesive energy": 7.44}, "volume_above_measured_percent": 0.6}, {"method": "r²SCAN", "program": "ABINIT 10.8.3", "notes": ["With this program's PAW files, the formation energies of some oxides, nitrides and fluorides lay 0.04 to 0.07 eV per atom from another program's in tests."], "values": {"formation energy": -3.561}, "volume_above_measured_percent": 0.4}, {"method": "r²SCAN+D3", "program": "our DFT code", "values": {"formation energy": -3.593}, "volume_above_measured_percent": -0.6, "vCPU_hours": 0.12, "longest_run": "Our DFT code, r²SCAN+D3 single point (12 atoms, 72 k-points, spin-polarised): 27 s on 4 vCPUs (Intel Xeon)", "notes_on_the_results": {"notes": ["Its formation energy is from hcp Y (space group P6_3/mmc, ferromagnetic in r²SCAN+D3, unlike the real metal; the moments lower it by about 40 meV per atom), bcc Ta (space group Im-3m) and O₂ molecules."]}}, {"method": "r²SCAN+D4", "program": "our DFT code", "values": {"formation energy": -3.611}, "volume_above_measured_percent": -0.3, "vCPU_hours": 0.11, "longest_run": "Our DFT code, r²SCAN+D4 relaxation (12 atoms, 72 k-points, 6 steps): 23 s on 4 vCPUs (AMD EPYC)", "notes_on_the_results": {"notes": ["Its formation energy is from hcp Y (space group P6_3/mmc, ferromagnetic in r²SCAN+D4, unlike the real metal; the moments lower it by about 40 meV per atom), bcc Ta (space group Im-3m) and O₂ molecules."]}}, {"method": "r²SCAN+rVV10", "program": "our DFT code", "values": {"formation energy": -3.618, "cohesive energy": 7.63}, "volume_above_measured_percent": -0.7, "vCPU_hours": 0.078, "longest_run": "Our DFT code, r²SCAN+rVV10 single point with band energies (12 atoms, 72 k-points, bands at 148 k-points): 26 s on 4 vCPUs (Intel Xeon Platinum 8488C)", "notes_on_the_results": {"notes": ["Its formation energy is from hcp Y (space group P6_3/mmc, ferromagnetic in r²SCAN+rVV10, unlike the real metal; the moments lower it by about 40 meV per atom), bcc Ta (space group Im-3m) and O₂ molecules."]}}, {"method": "SCAN", "program": "VASP 6.6.1", "values": {"formation energy": -3.564}, "volume_above_measured_percent": -0.2, "notes_on_the_results": {"notes": ["Its formation energy is from hcp Y (space group P6_3/mmc, ferromagnetic in SCAN, unlike the real metal), bcc Ta (space group Im-3m) and O₂ molecules."]}}, {"method": "r²SCAN+rVV10, corrected for spin–orbit coupling", "program": "our DFT code", "structure_from": "r²SCAN+rVV10", "spin_orbit_shift_from": {"formation energy": "r²SCAN+rVV10+SOC in our DFT code"}, "values": {"formation energy": -3.615}, "vCPU_hours": 0.027, "longest_run": "Our DFT code, r²SCAN+rVV10+SOC single point with band energies (12 atoms, 48 k-points, bands at 16 k-points): 24 s on 4 vCPUs (Intel Xeon Platinum 8488C)", "notes_on_the_results": {"notes": ["Its formation energy is from hcp Y (space group P6_3/mmc, ferromagnetic in r²SCAN+rVV10, unlike the real metal; the moments lower it by about 40 meV per atom), bcc Ta (space group Im-3m) and O₂ molecules."]}}, {"method": "r²SCAN, corrected for spin–orbit coupling", "program": "our DFT code", "structure_from": "r²SCAN", "spin_orbit_shift_from": {"formation energy": "r²SCAN+SOC in our DFT code"}, "values": {"formation energy": -3.561}, "vCPU_hours": 0.031, "longest_run": "Our DFT code, r²SCAN+SOC single point with band energies (12 atoms, 48 k-points, bands at 16 k-points): 7 s on 16 vCPUs (AMD EPYC)"}], "hybrid functionals": [{"method": "B3LYP", "program": "our DFT code", "values": {"formation energy": -3.596}, "volume_above_measured_percent": 3.9, "vCPU_hours": 0.23, "longest_run": "Our DFT code, r²SCAN relaxation (12 atoms, 72 k-points, 6 steps): 18 s on 4 vCPUs (Intel Xeon)", "notes_on_the_results": {"notes": ["Its formation energy is from hcp Y (space group P6_3/mmc, antiferromagnetic in the lowest state that our search found in B3LYP, unlike the real metal), bcc Ta (space group Im-3m) and O₂ molecules."]}}, {"method": "HSE06", "program": "our DFT code", "values": {"formation energy": -3.398}, "volume_above_measured_percent": 0.3, "vCPU_hours": 0.35, "longest_run": "Our DFT code, r²SCAN single point with band energies (12 atoms, 72 k-points, bands at 44 k-points): 30 s on 4 vCPUs (AMD EPYC 7R43)", "notes_on_the_results": {"notes": ["Its formation energy is from hcp Y (space group P6_3/mmc, ferromagnetic in the lowest state that our search found in HSE06, unlike the real metal; the moments lower it by about 50 meV per atom), bcc Ta (space group Im-3m) and O₂ molecules."]}}, {"method": "HSE06", "program": "VASP 6.6.1", "values": {"formation energy": -3.398}, "volume_above_measured_percent": 0.2, "notes_on_the_results": {"notes": ["Its formation energy is from hcp Y (space group P6_3/mmc, ferromagnetic in the lowest state that our search found in HSE06, unlike the real metal; the moments lower it by about 50 meV per atom), bcc Ta (space group Im-3m) and O₂ molecules."]}}, {"method": "HSE06+D3", "program": "our DFT code", "values": {"formation energy": -3.435}, "volume_above_measured_percent": -2.4, "vCPU_hours": 0.32, "longest_run": "Our DFT code, HSE06+D3 relaxation (12 atoms, 3×3×3 k-mesh, 6 steps): 23 s on 16 vCPUs (Intel Xeon)", "notes_on_the_results": {"notes": ["Its formation energy is from hcp Y (space group P6_3/mmc, antiferromagnetic in the lowest state that our search found in HSE06+D3, unlike the real metal), bcc Ta (space group Im-3m) and O₂ molecules."]}}, {"method": "HSEsol", "program": "our DFT code", "values": {"formation energy": -3.484}, "volume_above_measured_percent": -2.3, "vCPU_hours": 0.85, "longest_run": "Our DFT code, HSEsol relaxation (12 atoms, 3×3×3 k-mesh, 7 steps): 1.9 min on 16 vCPUs (AMD EPYC)", "notes_on_the_results": {"notes": ["Its formation energy is from hcp Y (space group P6_3/mmc, ferromagnetic in the lowest state that our search found in HSEsol, unlike the real metal), bcc Ta (space group Im-3m) and O₂ molecules."]}}, {"method": "PBE0", "program": "our DFT code", "values": {"formation energy": -3.419}, "volume_above_measured_percent": 0.3, "vCPU_hours": 0.48, "longest_run": "Our DFT code, PBE0 relaxation (12 atoms, 3×3×3 k-mesh, 7 steps): 56 s on 16 vCPUs (Intel Xeon)", "notes_on_the_results": {"notes": ["Its formation energy is from hcp Y (space group P6_3/mmc, ferromagnetic in the lowest state that our search found in PBE0, unlike the real metal), bcc Ta (space group Im-3m) and O₂ molecules."]}}, {"method": "r²SCAN0", "program": "our DFT code", "values": {"formation energy": -3.615}, "volume_above_measured_percent": -0.9, "vCPU_hours": 0.33, "longest_run": "Our DFT code, r²SCAN0 relaxation (12 atoms, 3×3×3 k-mesh, 7 steps): 28 s on 16 vCPUs (AMD EPYC)", "notes_on_the_results": {"notes": ["Its formation energy is from hcp Y (space group P6_3/mmc, antiferromagnetic in the lowest state that our search found in r²SCAN0, unlike the real metal), bcc Ta (space group Im-3m) and O₂ molecules."]}}, {"method": "r²SCANh", "program": "our DFT code", "values": {"formation energy": -3.584}, "volume_above_measured_percent": -0.2, "vCPU_hours": 0.28, "longest_run": "Our DFT code, r²SCAN single point (12 atoms, 280 k-points): 24 s on 4 vCPUs (Intel Xeon)", "notes_on_the_results": {"notes": ["Its formation energy is from hcp Y (space group P6_3/mmc, ferromagnetic in the lowest state that our search found in r²SCANh, unlike the real metal; the moments lower it by about 75 meV per atom), bcc Ta (space group Im-3m) and O₂ molecules."]}}, {"method": "HSE06, corrected for spin–orbit coupling", "program": "our DFT code", "structure_from": "HSE06", "spin_orbit_shift_from": {"formation energy": "r²SCAN+SOC in our DFT code"}, "values": {"formation energy": -3.395}, "vCPU_hours": 0.35, "longest_run": "Our DFT code, HSE06+SOC single point with band energies (12 atoms, 36 k-points, bands at 2 k-points): 73 s on 16 vCPUs (AMD EPYC)", "notes_on_the_results": {"notes": ["Its formation energy is from hcp Y (space group P6_3/mmc, ferromagnetic in the lowest state that our search found in HSE06, unlike the real metal; the moments lower it by about 50 meV per atom), bcc Ta (space group Im-3m) and O₂ molecules."]}}]}, "without_a_value": [{"methods": ["AM05 in VASP"], "why": "Our set-up doesn't run it."}, {"methods": ["optB88-vdW in VASP"], "why": "Our set-up doesn't run it."}, {"methods": ["r²SCAN-L in VASP"], "why": "Our set-up doesn't run it."}, {"methods": ["OFR2 in VASP"], "why": "Our set-up doesn't run it."}], "notes_on_the_results": {"notes_on_several_methods": [{"methods": ["r²SCAN", "r²SCAN, corrected for spin–orbit coupling"], "note": "Its formation energy is from hcp Y (space group P6_3/mmc, ferromagnetic in r²SCAN, unlike the real metal; the moments lower it by about 40 meV per atom), bcc Ta (space group Im-3m) and O₂ molecules."}]}}